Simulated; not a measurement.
{"formula": "AgCuCdSiS4", "space_group": "I-4", "property": "effective masses", "method": {"name": "r²SCAN without spin–orbit coupling or phonons, as the bare bands' conductivity masses, averaged over each edge's carriers at 300 K", "program": "The DFT code and BoltzTraP2 26.3.1", "known_error": "In our tests against HSE06 with spin–orbit coupling, r²SCAN's mean masses were 8% off for the electrons of 12 semiconductors and 13% off for the holes of nine, which were mostly too light."}, "notes": ["A carrier's mass is the harmonic mean over directions.", "The distance to the next band is the least at one k-point, among the states within 0.1 eV of the edge.", "Spin–orbit coupling splits a degenerate valence top, and can make the holes' density-of-states mass lighter.", "The remaining notes are on the crystal's structure and ground state.", "r²SCAN puts Cu's and Ag's filled d levels too high, so such a compound's gap is typically 0.6 to 1.1 eV too narrow, and can close."], "values": {"electron_mass_mₑ": 0.23, "electron_masses_by_direction_mₑ": {"in the ab plane": 0.21, "along c": 0.27}, "electron_density_of_states_mass_mₑ": 0.22, "effective_density_of_conduction_states_at_300_K_per_cm3": 2.6e+18, "conduction_bottom_at": "Γ", "distance_to_the_next_conduction_band_eV": 1.24, "hole_mass_mₑ": 1.3, "hole_masses_by_direction_mₑ": {"in the ab plane": 1.2, "along c": 1.4}, "hole_density_of_states_mass_mₑ": 2.4, "effective_density_of_valence_states_at_300_K_per_cm3": 9.4e+19, "valence_top_at": "Γ", "distance_to_the_next_valence_band_eV": 0.0}, "structure": {"cell": {"a": 5.555, "c": 10.662}, "sites": [["Ag", "2a", 0, 0, 0], ["Cu", "2b", 0, 0, 0.5], ["Cd", "2c", 0, 0.5, 0.25], ["Si", "2d", 0, 0.5, 0.75], ["S", "8g", 0.1992, 0.2644, 0.6291]], "relaxed_in": "r²SCAN", "starting_structure": "a calculated one from the Open Quantum Materials Database"}, "ground_state": {"method": "r²SCAN", "program": "dft", "energy_above_hull_meV_per_atom": 11, "magnetic_order": "none"}, "notes_on_the_results": {"notes": ["Two bands meet at the valence top."]}, "run_times": {"this_property": ["r²SCAN single point with band energies, 2 runs (8 atoms, 4×4×4 k-mesh): 11 s (bands at 67 k-points) and 11 s (bands at 68 k-points) on 4 vCPUs (AMD EPYC).", "r²SCAN single point with band energies, 4 runs (8 atoms, 4×4×4 k-mesh): from 11 s to 16 s (both of those: bands at 320 k-points) on 16 vCPUs, summing to 51 s.", "BoltzTraP2, band interpolation and Boltzmann transport (8 atoms, 4 bands, 654 irreducible k-points): 37 s on 4 vCPUs (AMD EPYC).", "Together these used 18 vCPU-minutes."]}}